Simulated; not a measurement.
{"formula": "La3NbN4", "space_group": "Pmn2_1", "property": "magnetic ground state among collinear orders", "method": {"name": "r²SCAN", "program": "dft", "known_error": "On insulators without a U in our tests, it told rightly whether a magnet has a net moment or is an antiferromagnet in 124 of 135, missed measured ordered moments by 0.4 μB on average, and gave an order to 9 of 22 that really have none. Its competing phases and elements may have used any of our builds. Put on one zero, their energies agreed within 0.13 meV per atom in nine of ten, but about one magnetic run in fifty ended in another state."}, "notes": ["The moments are spins alone, and a site's is that within a sphere whose radius is about 0.4 of its atom's shortest bond.", "A label such as La1 counts that element's sites, in the structure's order."], "caution": "Some of these results are doubtful; see the notes after them.", "values": {"magnetic_order": "antiferromagnetic", "kind_of_order_is_decided_in_this_method": true, "net_moment_μB_per_formula_unit": 0.0, "site_moments_μB": {"La1": [0.07, -0.07, 0.06, -0.06], "La2": [0.05, -0.05, 0.04, -0.04], "Nb": [0.02, -0.02, 0.01, -0.01], "N1": [0.02, -0.02, 0.0], "N2": [0.01, -0.01], "N3": [0.01, -0.01]}, "list_of_orders": [{"order": "spins opposed in half of the La2–La2 pairs at 3.52 Å, all at 3.93 Å, none of the La1–La2 pairs at 4.07 Å, all at 4.09 Å, all of the La1–La1 pairs at 5.49 Å and all of the La2–La2 pairs at 5.49 Å", "energy_meV_per_magnetic_atom": -23}, {"order": "the ground state's order (spins opposed in half of the La2–La2 pairs at 3.52 Å, none at 3.93 Å, none of the La1–La2 pairs at 4.07 Å, all at 4.09 Å, all of the La1–La1 pairs at 5.49 Å and all of the La2–La2 pairs at 5.49 Å)", "energy_meV_per_magnetic_atom": -23}, {"order": "spins opposed in half of the La2–La2 pairs at 3.52 Å, all of the La1–Nb pairs at 3.75 Å, none of the La2–La2 pairs at 3.93 Å, none of the La1–La2 pairs at 4.07 Å, none at 4.09 Å, none of the La1–Nb pairs at 5.46 Å, all of the La1–La1 pairs at 5.49 Å and all of the La2–La2 pairs at 5.49 Å", "energy_meV_per_magnetic_atom": -18.4}, {"order": "parallel spins", "energy_meV_per_magnetic_atom": 0}]}, "structure": {"cell": {"a": 7.88, "b": 7.14, "c": 5.49}, "sites": [["La", "2a", 0, 0.1576, 0], ["La", "4b", 0.2497, 0.3462, 0.4977], ["Nb", "2a", 0, 0.8355, 0.5421], ["N", "2a", 0, 0.1118, 0.484], ["N", "2a", 0, 0.8333, 0.8951], ["N", "4b", 0.2134, 0.7019, 0.4722]], "relaxed_in": "r²SCAN", "starting_structure": "a calculated one from the Alexandria database"}, "ground_state": {"method": "r²SCAN", "program": "dft", "energy_above_hull_meV_per_atom": 65}, "notes_on_the_results": {"notes": ["By their coarse meshes of k-points, the list's energies can be several meV off.", "Spins are opposed in half of the La2–La2 pairs at 3.52 Å and in half of the La1–La2 pairs at 3.63 Å. The pairs that N bridges at over 140° are La–N–La at 5.49 Å (161 to 166°), all opposed. Each spin is spread over several atoms or lies between them. The spin density's absolute value adds up to 1.34 μB per formula unit, and the moments within atomic spheres, without their signs, to 0.21. The state that counts as parallel spins has a net moment of 1.59 μB per formula unit. DFT often gives a metal weak moments that the real one lacks, so this one's may not be real.", "This is the lowest state found from 24 collinear starts. The list's distances and energies, per La, are from rougher runs with fewer k-points, on the structure relaxed from parallel spins. With the two compared states relaxed and with the full k-points, this state lies 25 meV per La below parallel spins. Most of the moment lies outside the spheres of the atoms that count as magnetic, so these energies aren't couplings between those atoms' spins. The list leaves out the starts that lost their opposed spins, or that were compared only on other k-points, and some higher states. With the full k-points, the start that is lowest in the list ends 0.8 meV per La above this order, before either is relaxed."]}}